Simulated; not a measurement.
{"title": "Co-reactant's ligand exchange, on α-cristobalite SiO₂(101) with 4.9 single silanols per nm²: first Fe(acac)₃ binds at O–H and loses acac as Hacac; and in this step H₂O replaces the grafted group's acac with OH, releasing Hacac", "sort": "co-reactant's ligand exchange", "process": "Steps of this sort occur in a co-reactant's half-cycle of atomic layer deposition. These molecules and this surface are one of many combinations that were calculated for comparison, and need not be a working process.", "equation": "O–Fe(acac)₂* + H₂O → O–Fe(OH)(acac)* + Hacac", "notation": "A star marks what is bound to the surface. The atoms before a grafted atom count the surface's hydrogens that its ligands have taken, and it may be bonded to more. acac is acetylacetonato.", "surface": "α-cristobalite SiO₂(101) with 4.9 single silanols per nm², carrying the product of O–H* + Fe(acac)₃ → O–Fe(acac)₂* + Hacac. Its Fe atom is bonded to one O of the face's own", "molecules": ["Fe(acac)₃, tris(acetylacetonato)iron", "H₂O, water", "Hacac, acetylacetone (enol)"], "series": [{"series": "on α-cristobalite SiO₂(101) with 4.9 single silanols per nm²: first M(acac)₃ binds at O–H and loses acac as Hacac; and in this step H₂O replaces the grafted group's acac with OH, releasing Hacac", "what_changes": "the central atom M", "here": "Fe"}], "method": {"slab": "The slab was cut from the bulk crystal, with two sheets of tetrahedra. Its lowest layers are held at the bulk's places, and their cut bonds are capped with H. Its top was annealed with the learned potential PET-MAD-S 1.6, and r²SCAN+rVV10 then chose among several forms. The cell has r²SCAN+rVV10's own lattice constants. For this record DFT relaxed all but the 40 held atoms of the slab's 140 (FeSi₃₂C₁₀H₂₉O₆₈), in a periodic cell of 12.86 by 12.86 Å at 99° (1.63 nm²) that is 27.5 Å high.", "dft": "Plane-wave PAW DFT in our DFT code, with a cutoff of 540 eV (around which the plane waves fade out), the Γ point alone, Gaussian smearing of 0.01 eV and a dipole correction. Each gas is one molecule in a box, at the same cutoff. Structures were converged on r²SCAN+rVV10's own forces, to 0.03 eV/Å unless a doubt says otherwise, by our optimiser, in which a learned potential only chooses the next point. Each energy is then a single point with a search for lower electronic states, magnetic ones included. The values in HSE06-D3(BJ), rev-vdW-DF2, RPBE and ωB97M-V are such single points on r²SCAN+rVV10's structures, and not those methods' own minima or saddles. RPBE has no dispersion term, so can put a state that dispersion binds, as it does a large adsorbed molecule, far too high.", "search": "Paths were searched with the potential PET-MAD (PET-MAD-S 1.6, learned from r²SCAN without spin), with D3(BJ) added. From 12 choices of reacting atoms it relaxed 224 poses with the bonds half made, tried to climb from 34 of them to saddles, and drove the bonds from 20 other starts, and found 15 paths, repeats included. The choices were of these sorts: at the grafted Fe, with the molecule's hydrogen going straight to the acac; at the grafted Fe, with the molecule's proton passed on by an OH bonded to one Si. A second learned potential made 191 further searches for saddles and relaxed 200 poses of the adsorbed gas. The path that is given began as the second potential's proposal. 6 of the lowest paths were then tried in DFT. The record gives one that runs downhill from the gas if there is one, and otherwise the lowest, preferring those without side reactions. Each saddle has a negative curvature in DFT, and was followed down on both sides. A lower path, or another reaction altogether, may exist. Any barrier between the gas and the path's start wasn't searched for in DFT.", "zero_point_terms": "They are harmonic, from the vibrations of 14 atoms at and around the reacting bonds, with all the others held. Each is for r²SCAN+rVV10's own states, and needn't suit a method whose value is between others. None is given for a value whose free molecule isn't wholly among those atoms.", "warnings": "The optimiser's points go through the program's interface for dynamics, which can warn of a trajectory's energy whenever the search jumps to an unrelated structure. A real change of electronic state at a given structure shows against its single point, and is then listed as a doubt."}, "known_errors": ["This sort of step missed our check against measurements. Against 4 measured apparent activation energies, of silanes with silica's OH and of water with Al–CH₃, with zero-point terms added, r²SCAN+rVV10 was off by 0.27 eV on average (31% of their mean size), and too low in 2. On the same structures the error was 0.26 eV (30%) in HSE06-D3(BJ), 0.28 eV (33%) in rev-vdW-DF2, 0.48 eV (56%) in RPBE. Of 5 differences over 0.3 eV between those cases, r²SCAN+rVV10 had the right sign in 3, and was off by 0.45 eV (55%) on average. One reference was measured in supercritical CO₂, and one is our slope through two measured rates. No barrier of a metal precursor, or on a nitride, was checked. As a rough test of energies, one molecule's ligand exchanges in r²SCAN+rVV10 released this share of a whole cycle's measured heat, which includes the film's condensation: 72% for Al₂O₃.", "In 97 random steps of this kind, searched with one potential, a second search with twice the tries found a path more than 0.1 eV lower, or one with no barrier, in 16, where barriers averaged 0.9 eV. Three slower ones hadn't ended, and neither search can find a mechanism that wasn't among its routes.", "On our structures, mostly of non-metals, VASP's single points repeated 133 of r²SCAN+rVV10's barriers to 0.008 eV on average (1% of their mean size), and 159 reaction energies to 0.012 eV (1%). A finer k-mesh moved such values by under 0.01 eV on average (under 1%), and by 0.17 eV at most.", "Energies are electronic ones, extrapolated to no smearing, with no zero-point, thermal or entropy terms and no spin–orbit coupling. They hold for this slab and coverage, and the slab's size wasn't varied for this case."], "doubts": ["Some of these results are doubtful; see the notes after them."], "reacting_bonds": {"site_and_mechanism": "at the grafted Fe, with the molecule's proton passed on by an OH bonded to one Si", "bonds_to_form": ["Fe112–O141", "H142–O104", "H108–O129"], "bonds_to_break": ["O141–H142", "O104–H108"], "bonds_free_to_break_or_stay": ["Fe112–O129", "Fe112–O133"]}, "outcome": "One saddle was found on the path. The path's largest rise is from the adsorbed complex to the products apart.", "values": [{"quantity": "barrier", "definition": "The energy of the saddle less that of the adsorbed complex. The path itself starts 0.42 eV above the latter, and no barrier between those two was calculated.", "eV": {"r²SCAN+rVV10": 0.98, "HSE06-D3(BJ)": 1.0, "rev-vdW-DF2": 0.9, "RPBE": 0.6, "ωB97M-V": 1.07}, "agreement": "The slab's 4 methods with dispersion span 0.17 eV, or 17% of r²SCAN+rVV10's value.", "zero_point_term_to_add_eV": {"r²SCAN+rVV10": -0.15}}, {"quantity": "saddle's energy from the gas", "definition": "The energy of the saddle less that of the reactants apart. It's negative where the saddle lies below the gas's level.", "eV": {"r²SCAN+rVV10": 0.11, "HSE06-D3(BJ)": 0.21, "rev-vdW-DF2": 0.12, "RPBE": 0.25, "ωB97M-V": 0.3}, "agreement": "The slab's 4 methods with dispersion agree on the sign, and span 0.19 eV, or 173% of r²SCAN+rVV10's value. RPBE, without dispersion, has the same sign as r²SCAN+rVV10.", "zero_point_term_to_add_eV": {"r²SCAN+rVV10": -0.02}}, {"quantity": "reverse barrier", "definition": "The energy of the saddle less that of the path's end.", "eV": {"r²SCAN+rVV10": 0.05, "HSE06-D3(BJ)": 0.08, "rev-vdW-DF2": 0.04, "RPBE": 0.06, "ωB97M-V": 0.16}, "agreement": "The slab's 4 methods with dispersion span 0.12 eV.", "zero_point_term_to_add_eV": {"r²SCAN+rVV10": -0.13}}, {"quantity": "largest rise", "definition": "Each method's own largest rise from one state to a later one, between the reactants and the products, among the states that it calculated. In r²SCAN+rVV10 it's from the adsorbed complex to the products apart.", "eV": {"r²SCAN+rVV10": 1.65, "HSE06-D3(BJ)": 1.55, "rev-vdW-DF2": 1.39, "RPBE": 0.6, "ωB97M-V": 1.65}, "agreement": "The slab's 4 methods with dispersion span 0.26 eV, or 16% of r²SCAN+rVV10's value."}, {"quantity": "adsorption energy", "definition": "The energy of the adsorbed complex less that of the reactants apart. It's negative where the gas binds, before it reacts. Only places near the reacting sites were searched.", "eV": {"r²SCAN+rVV10": -0.86, "HSE06-D3(BJ)": -0.79, "rev-vdW-DF2": -0.77, "RPBE": -0.35, "ωB97M-V": -0.77}, "agreement": "The slab's 4 methods with dispersion agree on the sign, and span 0.09 eV, or 10% of r²SCAN+rVV10's value. RPBE, without dispersion, has the same sign as r²SCAN+rVV10.", "zero_point_term_to_add_eV": {"r²SCAN+rVV10": 0.13}}, {"quantity": "reaction energy", "definition": "The energy of the products apart less that of the reactants apart. It's negative where the step releases energy. The surface after was relaxed from this path's end, and may not be in its lowest form.", "eV": {"r²SCAN+rVV10": 0.78, "HSE06-D3(BJ)": 0.75, "rev-vdW-DF2": 0.62, "RPBE": -0.02, "ωB97M-V": 0.87}, "agreement": "The slab's 4 methods with dispersion agree on the sign, and span 0.25 eV, or 32% of r²SCAN+rVV10's value."}, {"quantity": "reaction energy before anything leaves", "definition": "The energy of the path's end less that of the reactants apart.", "eV": {"r²SCAN+rVV10": 0.07, "HSE06-D3(BJ)": 0.12, "rev-vdW-DF2": 0.08, "RPBE": 0.2, "ωB97M-V": 0.14}, "agreement": "The slab's 4 methods with dispersion agree on the sign, and span 0.07 eV. RPBE, without dispersion, has the same sign as r²SCAN+rVV10.", "zero_point_term_to_add_eV": {"r²SCAN+rVV10": 0.11}}, {"quantity": "desorption energy of what leaves", "definition": "The energy of the products apart less that of the path's end. It includes the surface's relaxation afterwards, and no barrier to it was searched for.", "eV": {"r²SCAN+rVV10": 0.72, "HSE06-D3(BJ)": 0.63, "rev-vdW-DF2": 0.54, "RPBE": -0.21, "ωB97M-V": 0.73}, "agreement": "The slab's 4 methods with dispersion agree on the sign, and span 0.19 eV, or 26% of r²SCAN+rVV10's value. RPBE, without dispersion, has the opposite sign to r²SCAN+rVV10."}], "rate_constants": {"about": "log₁₀ of rates in s⁻¹ over one saddle at one site, by harmonic transition-state theory. Each takes its method's energies, and r²SCAN+rVV10's quantum vibrations of the atoms that the zero-point terms cover, with those under 50 cm⁻¹ raised to that. The spread is that of the methods with dispersion. It isn't the whole error, since tunnelling, other paths, anharmonic motion and the other atoms' entropy are left out. None is given where a barrier is too low for the theory, or from a molecule that the method binds by under 3kT. They haven't been checked against measurements, and aren't rates of growth or etching.", "tables": [{"of": "From the gas over the saddle. It's for a free site and an ideal gas at 1 Torr, and holds while adsorbed molecules mostly desorb again. None is given where they would mostly fill the site. The products lie above this saddle, so the whole step can be far slower.", "rates": [{"celsius": 100, "log10_per_second": {"r²SCAN+rVV10": 0.7, "HSE06-D3(BJ)": -0.5, "rev-vdW-DF2": 0.6, "RPBE": -1.2, "ωB97M-V": -1.9}, "spread_in_decades": 2.6}, {"celsius": 200, "log10_per_second": {"r²SCAN+rVV10": 0.8, "HSE06-D3(BJ)": -0.2, "rev-vdW-DF2": 0.7, "RPBE": -0.7, "ωB97M-V": -1.2}, "spread_in_decades": 2.0}, {"celsius": 300, "log10_per_second": {"r²SCAN+rVV10": 0.9, "HSE06-D3(BJ)": 0.1, "rev-vdW-DF2": 0.8, "RPBE": -0.4, "ωB97M-V": -0.8}, "spread_in_decades": 1.7}, {"celsius": 400, "log10_per_second": {"r²SCAN+rVV10": 0.9, "HSE06-D3(BJ)": 0.2, "rev-vdW-DF2": 0.9, "RPBE": -0.1, "ωB97M-V": -0.5}, "spread_in_decades": 1.4}]}, {"of": "From the adsorbed complex over the saddle. The molecule can desorb instead, so this doesn't rank gases by how readily they react. The products lie above this saddle, so the whole step can be far slower.", "rates": [{"celsius": 100, "log10_per_second": {"r²SCAN+rVV10": 1.3, "HSE06-D3(BJ)": 0.9, "rev-vdW-DF2": 2.3, "RPBE": 6.3, "ωB97M-V": -0.1}, "spread_in_decades": 2.4}, {"celsius": 200, "log10_per_second": {"r²SCAN+rVV10": 3.6, "HSE06-D3(BJ)": 3.4, "rev-vdW-DF2": 4.4, "RPBE": 7.6, "ωB97M-V": 2.6}, "spread_in_decades": 1.8}, {"celsius": 300, "log10_per_second": {"r²SCAN+rVV10": 5.1, "HSE06-D3(BJ)": 4.9, "rev-vdW-DF2": 5.8, "RPBE": 8.4, "ωB97M-V": 4.3}, "spread_in_decades": 1.5}, {"celsius": 400, "log10_per_second": {"r²SCAN+rVV10": 6.2, "HSE06-D3(BJ)": 6.0, "rev-vdW-DF2": 6.8, "RPBE": 9.0, "ωB97M-V": 5.5}, "spread_in_decades": 1.3}]}]}, "notes": ["A separate search over sites and conformers found no product of this equation alone that lies more than 0.05 eV below this path's.", "HSE06-D3(BJ)'s values are less sure, since the program warned of the saddle, the path's end and the adsorbed complex (dispersion reference change)."], "states": {"about": "All of these are r²SCAN+rVV10's, unless a key names another method. An atom's number is its place in the cell, and a bonded neighbour is any atom within about 1.3 times the sum of the covalent radii, which at a saddle can be a mere contact. Energies count from the surface before the step, with any arriving gas far away. An imaginary wavenumber is from DFT's curvature along a direction that the optimiser's model gave, so its size is a lower limit. Stiff vibrations are the harmonic ones above 1300 cm⁻¹, of the atoms around the reacting bonds alone. Atoms' moments are Hirshfeld's. A slab's gap and edges are those of the whole thin slab at its k-points, surface states and underside included, so they aren't the material's own. Where a molecule has no bound empty level, its LUMO is a state of its box. The dipole is the whole cell's, and is positive where its positive end is on top.", "in_order": [{"state": "the surface before the step", "is": "a minimum", "lengths_Å": {"H108–O129": 2.93, "O104–H108": 0.97, "Fe112–O129": 2.07, "Fe112–O133": 1.94}, "stiff_vibrations_per_cm": [1378, 1520, 3756], "bonded_neighbours_Å": {"O104": "H108 0.97, Si81 1.65", "H108": "O104 0.97", "Fe112": "O98 1.86, O133 1.94, O115 2.00, O119 2.01, O129 2.07", "O129": "C128 1.28, Fe112 2.07", "O133": "C131 1.28, Fe112 1.94"}, "bader_charges_e": {"O104": -1.44, "H108": 0.62, "Fe112": 1.92, "O129": -1.23, "O133": -1.2}, "moments_muB": {"cell": 5.0, "Fe112": 4.11, "O98": 0.2, "O133": 0.16, "O119": 0.11}, "gap_eV": {"r²SCAN+rVV10": 1.76, "HSE06-D3(BJ)": 3.26}, "band_edges_from_the_vacuum_eV": {"r²SCAN+rVV10": {"highest_filled": -5.68, "lowest_empty": -3.92}, "HSE06-D3(BJ)": {"highest_filled": -6.48, "lowest_empty": -3.22}}, "dipole_e_Å": 0.58}, {"state": "the arriving gas", "is": "a molecule of H₂O", "lengths_Å": {"O141–H142": 0.96}, "stiff_vibrations_per_cm": [1642, 3811, 3913], "bonded_neighbours_Å": {"O141": "H142 0.96, H143 0.96", "H142": "O141 0.96"}, "bader_charges_e": {"O141": -1.13, "H142": 0.57}, "homo_lumo_gap_eV": {"r²SCAN+rVV10": 7.22, "HSE06-D3(BJ)": 7.97}}, {"state": "the adsorbed complex", "is": "a minimum off the path, the lowest that was found with the gas whole, which may lie at another site", "energy_eV": -0.86, "lengths_Å": {"O141–H142": 0.97, "H143–O97": 1.71, "O141–H108": 1.72}, "stiff_vibrations_per_cm": [1369, 1517, 1682, 3172, 3370, 3712], "bonded_neighbours_Å": {"O97": "H101 0.99, Si73 1.63", "H108": "O104 0.99", "O141": "H142 0.97, H143 0.99", "H142": "O141 0.97", "H143": "O141 0.99"}, "bader_charges_e": {"O97": -1.5, "H108": 0.65, "O141": -1.22, "H142": 0.6, "H143": 0.64, "sum over the atoms from the gas": 0.01}, "moments_muB": {"cell": 5.0, "Fe112": 4.12, "O98": 0.21, "O133": 0.15, "O119": 0.11}, "gap_eV": {"r²SCAN+rVV10": 1.85, "HSE06-D3(BJ)": 3.24}, "dipole_e_Å": 0.74}, {"state": "the path's start", "is": "a minimum", "energy_eV": -0.45, "lengths_Å": {"Fe112–O141": 2.25, "H142–O104": 1.84, "H108–O129": 1.85, "O141–H142": 0.98, "O104–H108": 0.98, "Fe112–O129": 2.05, "Fe112–O133": 1.96}}, {"state": "the saddle", "is": "a saddle", "energy_eV": 0.11, "lengths_Å": {"Fe112–O141": 2.04, "H142–O104": 1.16, "H108–O129": 1.1, "O141–H142": 1.28, "O104–H108": 1.33, "Fe112–O129": 2.2, "Fe112–O133": 2.03}, "angles_deg": {"H142–O141–Fe112": 107, "O129–Fe112–O141": 82, "O133–Fe112–O141": 159, "O141–H142–O104": 167, "H108–O104–H142": 86, "O104–H108–O129": 159, "Fe112–O129–H108": 110}, "imaginary_wavenumber_per_cm": 647, "stiff_vibrations_per_cm": [1308, 1401, 1477, 1557, 1645, 1851, 3812], "bonded_neighbours_Å": {"O104": "H142 1.16, Si81 1.63", "H108": "O129 1.10", "Fe112": "O98 1.83, O119 1.97, O133 2.03, O115 2.04, O141 2.04, O129 2.20", "O129": "H108 1.10, C128 1.31, Fe112 2.20", "O133": "C131 1.26, Fe112 2.03", "O141": "H143 0.96, Fe112 2.04", "H142": "O104 1.16"}, "bader_charges_e": {"O104": -1.49, "H108": 0.67, "Fe112": 1.92, "O129": -1.25, "O133": -1.21, "O141": -1.21, "H142": 0.64}, "moments_muB": {"cell": 5.0, "Fe112": 4.11, "O98": 0.22, "O119": 0.13, "O141": 0.12}, "gap_eV": {"r²SCAN+rVV10": 1.97, "HSE06-D3(BJ)": 3.64}, "dipole_e_Å": 1.16}, {"state": "the path's end", "is": "a minimum", "energy_eV": 0.07, "lengths_Å": {"Fe112–O141": 1.97, "H142–O104": 1.02, "H108–O129": 1.01, "O141–H142": 1.6, "O104–H108": 1.56, "Fe112–O129": 2.26, "Fe112–O133": 2.07}, "stiff_vibrations_per_cm": [1307, 1372, 1494, 1578, 2642, 2864, 3814], "bonded_neighbours_Å": {"O104": "H142 1.02, Si81 1.64", "H108": "O129 1.01", "Fe112": "O98 1.83, O141 1.97, O119 1.97, O115 2.03, O133 2.07, O129 2.26", "O129": "H108 1.01, C128 1.32, Fe112 2.26", "O133": "C131 1.25, Fe112 2.07", "O141": "H143 0.96, Fe112 1.97", "H142": "O104 1.02"}, "bader_charges_e": {"O104": -1.49, "H108": 0.67, "Fe112": 1.92, "O129": -1.24, "O133": -1.21, "O141": -1.21, "H142": 0.65}, "moments_muB": {"cell": 5.0, "Fe112": 4.11, "O98": 0.22, "O141": 0.16, "O119": 0.13}, "gap_eV": {"r²SCAN+rVV10": 2.01, "HSE06-D3(BJ)": 3.71}, "dipole_e_Å": 1.14}, {"state": "the surface after the step", "is": "a minimum", "lengths_Å": {"Fe112–O141": 1.88, "H142–O104": 0.98, "O141–H142": 1.89}, "stiff_vibrations_per_cm": [3452, 3832], "bonded_neighbours_Å": {"O104": "H142 0.98, Si81 1.62", "Fe112": "O98 1.80, O141 1.88, O115 1.95, O119 1.98", "O141": "H143 0.96, Fe112 1.88", "H142": "O104 0.98"}, "bader_charges_e": {"O104": -1.49, "Fe112": 1.86, "O141": -1.2, "H142": 0.64}, "moments_muB": {"cell": 5.0, "Fe112": 4.08, "O98": 0.24, "O141": 0.19, "O115": 0.16}, "gap_eV": {"r²SCAN+rVV10": 2.26, "HSE06-D3(BJ)": 3.62}, "band_edges_from_the_vacuum_eV": {"r²SCAN+rVV10": {"highest_filled": -6.32, "lowest_empty": -4.06}, "HSE06-D3(BJ)": {"highest_filled": -6.91, "lowest_empty": -3.29}}, "dipole_e_Å": 0.6}, {"state": "the leaving gas", "is": "a molecule of C₅H₈O₂", "lengths_Å": {"H108–O129": 1.03}, "stiff_vibrations_per_cm": [1336, 1555, 1634, 2608], "bonded_neighbours_Å": {"H108": "O129 1.03", "O129": "H108 1.03, C128 1.31", "O133": "C131 1.25"}, "bader_charges_e": {"H108": 0.64, "O129": -1.2, "O133": -1.2}, "homo_lumo_gap_eV": {"r²SCAN+rVV10": 4.08, "HSE06-D3(BJ)": 4.96}}]}, "structures": {"about": "Positions in Å of the reacting groups and the atoms that hold them, with the vacuum along +z. The slab is periodic in its plane, so two bonded atoms may be printed a cell apart. The minima and saddles are r²SCAN+rVV10's.", "the path's start": "Si81 5.05 12.31 12.80; O98 1.42 11.35 13.71; O104 4.86 11.83 14.34; H108 4.36 11.02 14.58; Fe112 1.32 11.14 15.54; O115 1.42 11.54 17.53; O119 -0.49 11.97 15.63; C127 4.81 8.93 16.81; C128 3.39 9.17 16.40; O129 3.15 10.23 15.73; C130 2.40 8.25 16.78; C131 1.05 8.37 16.44; C132 0.09 7.27 16.78; O133 0.54 9.36 15.81; H134 4.93 9.28 17.84; H135 5.49 9.50 16.18; H136 5.07 7.88 16.78; H137 2.71 7.37 17.31; H138 -0.20 6.75 15.87; H139 0.52 6.55 17.47; H140 -0.81 7.71 17.21; O141 2.63 12.97 15.58; H142 3.47 12.72 15.13; H143 2.84 13.08 16.52", "the saddle": "Si81 5.05 12.34 12.84; O98 1.32 11.34 13.70; O104 4.73 11.92 14.37; H108 4.17 10.84 14.93; Fe112 1.51 11.34 15.52; O115 1.81 11.44 17.53; O119 -0.28 12.08 15.86; C127 5.20 9.18 16.60; C128 3.77 9.24 16.21; O129 3.41 10.23 15.43; C130 2.83 8.35 16.67; C131 1.44 8.44 16.38; C132 0.56 7.28 16.71; O133 0.89 9.43 15.84; H134 5.34 9.80 17.49; H135 5.84 9.59 15.82; H136 5.51 8.16 16.84; H137 3.18 7.50 17.24; H138 0.40 6.69 15.80; H139 1.00 6.62 17.46; H140 -0.41 7.64 17.04; O141 2.78 12.93 15.40; H142 3.85 12.52 14.83; H143 3.01 13.23 16.29", "the path's end": "Si81 5.06 12.34 12.82; O98 1.31 11.35 13.68; O104 4.74 11.89 14.36; H108 4.05 10.67 15.05; Fe112 1.39 11.42 15.51; O115 1.54 11.43 17.54; O119 -0.44 12.14 15.75; C127 4.99 9.03 16.70; C128 3.58 9.16 16.27; O129 3.28 10.18 15.49; C130 2.58 8.32 16.68; C131 1.20 8.47 16.34; C132 0.27 7.35 16.66; O133 0.72 9.48 15.77; H134 5.12 9.62 17.61; H135 5.67 9.43 15.95; H136 5.25 8.00 16.91; H137 2.87 7.46 17.27; H138 0.26 6.65 15.82; H139 0.58 6.80 17.54; H140 -0.74 7.74 16.78; O141 2.64 12.94 15.47; H142 3.98 12.44 14.77; H143 2.82 13.25 16.36"}, "notes_on_the_results": {"doubts": ["The path's start lies 0.42 eV above the adsorbed complex. No path up to it was converged, so a higher saddle may lie there. Or a much easier way may start from that complex.", "Another proposed path, which might be lower, came to nothing in DFT. The path has a hump, at which no saddle was found."]}, "run_times": ["search for the lowest product with the learned potential PET-MAD and D3(BJ), 2 runs (143 to 155 atoms): 752 to 1,369 s each on 16 vCPUs (AMD EPYC).", "first guesses at the step's saddles with the learned potential PET-MAD and D3(BJ), 2 runs (143 to 155 atoms): 581 to 763 s each on 16 vCPUs (AMD EPYC, Intel Xeon).", "relaxations with a learned potential, and not DFT, 3 runs (128 to 143 atoms): 20 to 45 s each on one shared H100.", "checks of the proposed structures with the learned potential PET-MAD and D3(BJ), 3 runs (143 to 155 atoms): 111 to 904 s each on 8 vCPUs (AMD EPYC, Intel Xeon).", "r²SCAN+rVV10 relaxation in our DFT code, with the learned potential PET-MAD choosing the steps, 18 runs (112 to 143 atoms): 32 to 1,096 s each on 16 vCPUs (AMD EPYC, Intel Xeon).", "r²SCAN+rVV10 single point in our DFT code, with a search for lower electronic states, 21 runs (112 to 143 atoms): 43 to 722 s each on 16 vCPUs (AMD EPYC, AMD EPYC 9755, Intel Xeon, Intel Xeon 6975P-C, Intel Xeon Platinum 8488C).", "r²SCAN+rVV10 relaxation of a molecule in our DFT code, with the learned potential PET-MAD choosing the steps (43 atoms): 863 s on 16 vCPUs (Intel Xeon).", "r²SCAN+rVV10 single point of a molecule in our DFT code, with a search for lower electronic states (43 atoms): 142 s on 16 vCPUs (Intel Xeon 6975P-C).", "search for the step's paths with the learned potential PET-MAD and D3(BJ) (143 atoms): 9,582 s on 16 vCPUs (AMD EPYC).", "searches for saddles and their ends with a learned potential, and not DFT, 3 runs (143 atoms): 29 to 546 s each on one shared H100.", "turning groups about their bonds, with no energies: 3 s on 4 vCPUs (AMD EPYC).", "r²SCAN+rVV10 relaxation of a molecule in our DFT code, with the learned potential PET-MAD choosing the steps, 3 runs (3 to 15 atoms): 12 to 114 s each on 8 vCPUs (AMD EPYC, Intel Xeon).", "r²SCAN+rVV10 single point of a molecule in our DFT code, with a search for lower electronic states, 3 runs (3 to 15 atoms): 15 to 122 s each on 8 vCPUs (AMD EPYC, Intel Xeon).", "r²SCAN+rVV10 search for saddles and their ends in our DFT code, with the learned potential PET-MAD choosing the steps (143 atoms): 8,832 s on 16 vCPUs (AMD EPYC).", "rev-vdW-DF2 single point of a molecule in our DFT code, with a search for lower electronic states, 2 runs (3 to 15 atoms): 11 to 53 s each on 8 vCPUs (AMD EPYC, Intel Xeon).", "RPBE single point of a molecule in our DFT code, with a search for lower electronic states, 2 runs (3 to 15 atoms): 6 to 31 s each on 8 vCPUs (AMD EPYC, Intel Xeon).", "HSE06-D3(BJ) single point of a molecule in our DFT code, with a search for lower electronic states, 2 runs (3 to 15 atoms): 12 to 65 s each on 8 vCPUs (AMD EPYC, Intel Xeon).", "ωB97M-V single point of a molecule in our DFT code, with a search for lower electronic states, 2 runs (3 to 15 atoms): 34 to 158 s each on 8 vCPUs (AMD EPYC, Intel Xeon).", "rev-vdW-DF2 single point in our DFT code, with a search for lower electronic states (140 atoms): 202 s on 16 vCPUs (Intel Xeon).", "RPBE single point in our DFT code, with a search for lower electronic states (140 atoms): 158 s on 16 vCPUs (Intel Xeon).", "HSE06-D3(BJ) single point in our DFT code, with a search for lower electronic states (140 atoms): 19 s on one H100.", "ωB97M-V single point in our DFT code, with a search for lower electronic states (140 atoms): 39 s on one H100.", "rev-vdW-DF2 single points on 4 structures in our DFT code, with a search for lower electronic states (143 atoms): 763 s on 16 vCPUs (Intel Xeon).", "RPBE single points on 4 structures in our DFT code, with a search for lower electronic states (143 atoms): 493 s on 16 vCPUs (Intel Xeon 6975P-C).", "HSE06-D3(BJ) single points on 4 structures in our DFT code, with a search for lower electronic states (143 atoms): 83 s on one H100.", "ωB97M-V single points on 4 structures in our DFT code, with a search for lower electronic states (143 atoms): 227 s on one H100.", "r²SCAN+rVV10 force constants by finite differences in our DFT code, 5 runs (128 to 143 atoms): 1,892 to 3,033 s each on 16 vCPUs (Intel Xeon, Intel Xeon 6975P-C).", "r²SCAN+rVV10 force constants by finite differences in our DFT code, 2 runs (3 to 15 atoms): 35 to 206 s each on 8 vCPUs (AMD EPYC, Intel Xeon)."]}